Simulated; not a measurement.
{"material": "I4/mmm VNi₃(112) on Pm-3m MgAg(110)", "family": "joints between two conductors", "design": {"substrate": "MgAg", "film": "VNi3", "fit": 1}, "method": "One abrupt interface between two stoichiometric slabs in vacuum, at 0 K, with the film strained to the substrate. Indices are on the axes of each space group's standard setting. Each crystal was relaxed beforehand in r²SCAN+rVV10 in VASP. The learned potential PET-MAD ranked its faces and endings, and with D3 chose the arrangement, and but for magnetic metals and some other magnets set the film's thinning and inner displacements and each slab's far face, which DFT holds as they are. r²SCAN+rVV10 in our DFT code (PAW, 480 eV, dipole correction) relaxed up to 6 Å on each side of the interface, and the same atoms of each slab alone, for up to three pairs of endings. The values are those of the pair with the highest work of separation less the cost of its two cuts, which is the potential's less what the bare slabs gain in DFT.", "check_against_measurements": {"summary": "The works were compared with published values for 30 pairs. The 6 pairs of solid elements, whose values rest on estimated surface energies, were 0.27 J/m² off (root mean square), but the 24 of a metal on a carbide, nitride or boride, mostly measured as liquid drops and then raised by 28% (the median by which the solid metals' calculated surface energies exceed their liquids' measured surface tensions), were 1.3 J/m² too high on average, and their differences hardly beat predicting none (1.15 against 1.26 J/m²). The work functions of 41 faces, nearly all of elements, were 0.31 eV off, and 0.11 eV too low on average. Works between other compounds, and the distance, are unchecked. About a fifth of the library was added after this comparison: most of its magnets, ordered alloys and semimetals, every crystal of over 24 atoms, and those with Pr, Nd or a noble gas.", "properties": {"work of separation": {"bar": "missed, with an error in a change of 1.18 J/m², against a bar of 0.45 and 1.44 for predicting no change", "least_change_taken_as_resolved": "1.45 J/m²"}, "contact potential": {"bar": "missed, with an error in a change of 0.41 eV, against a bar of 0.30 and 0.82 for predicting no change", "least_change_taken_as_resolved": "0.45 eV"}}}, "warnings": ["Nothing tests how far the two crystals would react in time, or whether this interface could be grown. Other faces, endings or oxygen contents can give very different values."], "substrate": {"formula": "MgAg", "space_group": "Pm-3m", "lattice_lengths_A": [3.286, 3.286, 3.286], "face": "(110)", "cells_in_the_ending": 1, "outer_planes_before_relaxing": "MgAg, MgAg at 2.3 Å", "on_the_relaxed_bare_face": "each element's outermost atom lies at a depth of 0.0 Å for Mg and 0.2 Å for Ag", "bare_work_function_eV": 4.17}, "film": {"formula": "VNi3", "space_group": "I4/mmm", "lattice_lengths_A": [3.484, 3.484, 7.109], "face": "(112)", "cells_in_the_ending": 1, "outer_planes_before_relaxing": "VNi₃, VNi₃ at 2.0 Å", "on_the_relaxed_bare_face": "each element's outermost atom lies at a depth of 0.0 Å for Ni and 0.1 Å for V", "note": "The lattice lengths are the unstrained crystal's, and the bare levels the strained film's.", "bare_work_function_eV": 5.15}, "fit": "5 cells of VNi₃(112) on 7 of MgAg(110), with [20-1] along [2-21], in 106.9 Å² and 190 atoms; the film is strained by +1.3% and −1.0% in the plane and +0.1% along its normal", "values": {"work_of_separation_J_per_m2": 2.94, "shortest_distance_across_A": 2.43, "contact_potential_eV": 0.98}, "standard_errors": {}, "definitions": {"work_of_separation_J_per_m2": "The energy to part the interface into two relaxed slabs, with the film still strained.", "shortest_distance_across_A": "The shortest distance between an atom of the substrate and one of the film.", "contact_potential_eV": "The film's work function less the substrate's, on the bare faces that join."}, "search": ["the learned potential PET-MAD, with D3's dispersion, relaxed 32 placings, and has a work of separation of 3.31 J/m² for this one", "MgAg ends, before relaxing and in one cell of its face, in MgAg, MgAg at 2.3 Å", "VNi₃ ends, before relaxing and in one cell of its face, in VNi₃, VNi₃ at 2.0 Å"], "other_endings": [], "bonding": "shortest distance across 2.43 Å (Ni–Mg, the film's atom first); contacts within 1.17 times their covalent radii and 0.7 Å of both atoms' shortest: Ni–Mg 13.1 per nm² at 2.43–3.08 Å, Ni–Ag 15.9 per nm² at 2.52–3.14 Å, V–Ag 3.7 per nm² at 2.63–2.81 Å, V–Mg 5.6 per nm² at 2.83–3.18 Å", "structure": {"cell_A": [[3.286, 9.294, 0.0], [-9.857, 4.647, 0.0], [0.0, 0.0, 35.84]], "symbols": "Mg Ag Mg Ag Mg Ag Mg Ag Mg Ag Mg Ag Mg Ag Mg Ag Mg Ag Mg Ag Mg Ag Mg Ag Mg Ag Mg Ag Mg Ag Mg Ag Mg Ag Mg Ag Mg Ag Mg Ag Mg Ag Mg Ag Mg Ag Mg Ag Mg Ag Mg Ag Mg Ag Mg Ag Mg Ag Mg Ag Mg Ag Mg Ag Mg Ag Mg Ag Mg Ag V Ni Ni Ni V Ni Ni Ni V Ni Ni Ni V Ni Ni Ni V Ni Ni Ni V Ni Ni Ni V Ni Ni Ni V Ni Ni Ni V Ni Ni Ni V Ni Ni Ni V Ni Ni Ni V Ni Ni Ni V Ni Ni Ni V Ni Ni Ni V Ni Ni Ni V Ni Ni Ni V Ni Ni Ni V Ni Ni Ni V Ni Ni Ni V Ni Ni Ni V Ni Ni Ni V Ni Ni Ni V Ni Ni Ni V Ni Ni Ni V Ni Ni Ni V Ni Ni Ni V Ni Ni Ni V Ni Ni Ni V Ni Ni Ni V Ni Ni Ni", "substrate_atoms": 70, "positions_from_the_learned_potential_A": [[-6.57, 4.65, 7.09], [-4.93, 6.97, 7.3], [-6.57, 6.97, 9.52], [-4.93, 4.65, 9.44], [-6.57, 4.65, 11.78], [-4.93, 6.97, 11.78], [-6.61, 6.99, 14.03], [-4.93, 4.65, 14.07], [-6.55, 4.6, 16.36], [-5.07, 6.86, 16.27], [-6.57, 9.3, 7.09], [-4.93, 11.62, 7.3], [-6.57, 11.61, 9.52], [-4.93, 9.29, 9.44], [-6.57, 9.29, 11.78], [-4.93, 11.62, 11.78], [-6.56, 11.63, 14.11], [-4.94, 9.3, 14.15], [-6.6, 9.35, 16.47], [-4.81, 11.59, 16.36], [-3.28, 4.65, 7.09], [-1.64, 6.97, 7.3], [-3.29, 6.97, 9.52], [-1.64, 4.65, 9.44], [-3.29, 4.65, 11.78], [-1.64, 6.97, 11.78], [-3.28, 6.97, 14.1], [-1.64, 4.67, 14.14], [-3.36, 4.63, 16.42], [-1.62, 6.92, 16.42], [-3.28, 9.3, 7.09], [-4.93, 2.32, 7.3], [-3.29, 11.61, 9.52], [-1.64, 9.29, 9.44], [-3.29, 9.29, 11.78], [-4.93, 2.32, 11.78], [-3.28, 11.61, 14.05], [-1.65, 9.3, 14.12], [-3.26, 9.18, 16.45], [-1.67, 11.59, 16.34], [-9.86, 4.65, 7.09], [-8.21, 6.97, 7.3], [0.0, 2.32, 9.52], [-8.21, 4.65, 9.44], [0.0, 0.0, 11.78], [-8.21, 6.97, 11.78], [0.01, 2.35, 14.05], [-8.22, 4.65, 14.08], [-9.81, 4.72, 16.39], [-8.24, 7.01, 16.35], [0.0, 4.65, 7.09], [1.64, 6.97, 7.3], [0.0, 6.97, 9.52], [-8.21, 9.29, 9.44], [-0.0, 4.65, 11.78], [1.64, 6.97, 11.78], [-0.02, 6.99, 14.07], [-8.19, 9.32, 14.09], [0.07, 4.74, 16.4], [1.6, 7.21, 16.35], [0.0, 9.3, 7.09], [-1.64, 2.32, 7.3], [-3.29, 2.32, 9.52], [1.64, 9.29, 9.44], [-0.0, 9.29, 11.78], [-1.64, 2.32, 11.78], [-3.28, 2.34, 14.07], [1.65, 9.32, 14.1], [0.04, 9.43, 16.42], [-1.58, 2.41, 16.33], [-0.92, 7.2, 28.67], [0.73, 5.36, 28.75], [-1.71, 4.89, 28.73], [-3.38, 6.76, 28.73], [-0.35, 4.46, 26.79], [-2.01, 6.31, 26.76], [-1.18, 8.63, 26.72], [0.45, 6.78, 26.73], [0.19, 8.21, 24.71], [1.84, 6.35, 24.73], [-0.62, 5.89, 24.73], [-2.27, 7.74, 24.73], [0.76, 5.47, 22.76], [-0.89, 7.33, 22.73], [-3.33, 6.87, 22.71], [-1.69, 5.01, 22.7], [-1.95, 6.45, 20.65], [-0.29, 4.58, 20.67], [0.5, 6.9, 20.73], [-1.14, 8.77, 20.73], [1.89, 6.4, 18.83], [0.21, 8.27, 18.67], [-2.23, 7.96, 18.7], [-0.56, 5.99, 18.67], [-4.21, 10.92, 28.67], [-2.55, 9.07, 28.75], [-4.99, 8.6, 28.73], [-6.67, 10.48, 28.73], [-3.64, 8.18, 26.79], [-5.3, 10.03, 26.76], [-4.46, 12.35, 26.72], [-2.83, 10.5, 26.73], [-3.09, 11.93, 24.71], [-1.44, 10.07, 24.73], [-3.91, 9.6, 24.73], [-5.56, 11.46, 24.73], [-2.51, 9.21, 22.75], [-4.16, 11.05, 22.73], [-6.63, 10.58, 22.74], [-4.98, 8.72, 22.73], [-5.26, 10.17, 20.74], [-3.58, 8.33, 20.73], [-2.77, 10.66, 20.72], [-4.42, 12.49, 20.71], [-1.43, 10.23, 18.79], [-3.09, 12.1, 18.56], [-5.57, 11.59, 18.76], [-3.92, 9.81, 18.77], [-0.92, 0.7, 28.67], [-5.84, 12.79, 28.75], [1.58, 7.67, 28.73], [-0.1, 9.55, 28.73], [-6.92, 11.9, 26.79], [1.28, 9.1, 26.76], [-1.18, 2.13, 26.72], [-9.41, 4.92, 26.73], [0.19, 1.7, 24.71], [-8.02, 4.5, 24.73], [2.66, 8.67, 24.73], [-2.27, 1.24, 24.73], [-5.8, 12.91, 22.74], [-0.88, 0.82, 22.71], [-0.05, 9.67, 22.71], [1.58, 7.8, 22.72], [1.29, 9.22, 20.64], [-6.9, 12.02, 20.74], [-9.36, 5.04, 20.69], [-1.13, 2.25, 20.68], [-8.01, 4.64, 18.77], [0.21, 1.8, 18.57], [-2.25, 1.33, 18.65], [2.64, 8.73, 18.71], [-4.21, 4.42, 28.67], [-2.55, 2.57, 28.75], [-1.71, 11.39, 28.73], [-6.67, 3.98, 28.73], [-0.35, 10.97, 26.79], [-5.3, 3.52, 26.76], [-4.46, 5.84, 26.72], [-2.83, 3.99, 26.73], [-3.09, 5.42, 24.71], [-1.44, 3.57, 24.73], [-3.91, 3.1, 24.73], [-5.56, 4.95, 24.73], [-2.51, 2.69, 22.73], [-4.16, 4.53, 22.71], [-6.61, 4.08, 22.69], [-1.69, 11.52, 22.7], [-5.25, 3.66, 20.57], [-3.59, 1.82, 20.68], [-2.77, 4.12, 20.69], [-4.41, 5.98, 20.71], [-1.4, 3.7, 18.76], [-3.01, 5.61, 18.7], [-5.42, 5.13, 18.62], [-3.83, 3.22, 18.62], [-7.49, 8.13, 28.67], [-5.84, 6.29, 28.75], [-8.28, 5.82, 28.73], [-0.1, 3.05, 28.73], [-6.92, 5.39, 26.79], [-8.58, 7.24, 26.76], [-7.75, 9.56, 26.72], [-6.12, 7.71, 26.73], [-6.38, 9.14, 24.71], [-4.73, 7.28, 24.73], [-7.19, 6.82, 24.73], [1.01, 4.02, 24.73], [-5.8, 6.39, 22.75], [-7.45, 8.24, 22.73], [-0.04, 3.14, 22.69], [-8.27, 5.93, 22.69], [-8.53, 7.33, 20.59], [-6.86, 5.51, 20.66], [-6.05, 7.8, 20.76], [-7.73, 9.67, 20.78], [-4.64, 7.48, 18.8], [-6.32, 9.24, 18.88], [1.13, 4.12, 18.66], [-7.07, 6.93, 18.64]], "relaxed_positions_A": [[-6.57, 4.65, 7.09], [-4.93, 6.97, 7.3], [-6.57, 6.97, 9.52], [-4.93, 4.65, 9.44], [-6.57, 4.65, 11.78], [-4.93, 6.97, 11.78], [-6.6, 6.98, 14.08], [-4.93, 4.65, 14.1], [-6.54, 4.6, 16.4], [-5.04, 6.87, 16.33], [-6.57, 9.3, 7.09], [-4.93, 11.62, 7.3], [-6.57, 11.61, 9.52], [-4.93, 9.29, 9.44], [-6.57, 9.29, 11.78], [-4.93, 11.62, 11.78], [-6.56, 11.62, 14.14], [-4.94, 9.29, 14.18], [-6.59, 9.36, 16.51], [-4.82, 11.62, 16.4], [-3.28, 4.65, 7.09], [-1.64, 6.97, 7.3], [-3.29, 6.97, 9.52], [-1.64, 4.65, 9.44], [-3.29, 4.65, 11.78], [-1.64, 6.97, 11.78], [-3.28, 6.97, 14.12], [-1.64, 4.65, 14.17], [-3.34, 4.61, 16.47], [-1.62, 6.92, 16.45], [-3.28, 9.3, 7.09], [-4.93, 2.32, 7.3], [-3.29, 11.61, 9.52], [-1.64, 9.29, 9.44], [-3.29, 9.29, 11.78], [-4.93, 2.32, 11.78], [-3.28, 11.61, 14.08], [-1.63, 9.31, 14.15], [-3.26, 9.19, 16.48], [-1.66, 11.59, 16.4], [-9.86, 4.65, 7.09], [-8.21, 6.97, 7.3], [0.0, 2.32, 9.52], [-8.21, 4.65, 9.44], [0.0, 0.0, 11.78], [-8.21, 6.97, 11.78], [0.01, 2.34, 14.09], [-8.21, 4.66, 14.11], [-9.81, 4.71, 16.43], [-8.22, 6.99, 16.41], [0.0, 4.65, 7.09], [1.64, 6.97, 7.3], [0.0, 6.97, 9.52], [-8.21, 9.29, 9.44], [0.0, 4.65, 11.78], [1.64, 6.97, 11.78], [-0.01, 6.99, 14.11], [-8.19, 9.3, 14.13], [0.07, 4.73, 16.45], [1.61, 7.19, 16.4], [0.0, 9.3, 7.09], [-1.64, 2.32, 7.3], [-3.29, 2.32, 9.52], [1.64, 9.29, 9.44], [0.0, 9.29, 11.78], [-1.64, 2.32, 11.78], [-3.28, 2.34, 14.1], [1.65, 9.31, 14.13], [0.05, 9.4, 16.46], [-1.6, 2.4, 16.38], [-0.91, 7.22, 28.73], [0.74, 5.38, 28.82], [-1.7, 4.91, 28.8], [-3.38, 6.78, 28.8], [-0.34, 4.48, 26.85], [-2.0, 6.33, 26.82], [-1.17, 8.65, 26.79], [0.46, 6.8, 26.79], [0.2, 8.23, 24.78], [1.85, 6.37, 24.79], [-0.61, 5.91, 24.8], [-2.26, 7.76, 24.8], [0.76, 5.48, 22.82], [-0.89, 7.34, 22.79], [-3.33, 6.88, 22.77], [-1.7, 5.01, 22.76], [-1.97, 6.44, 20.71], [-0.3, 4.58, 20.72], [0.49, 6.9, 20.79], [-1.15, 8.77, 20.78], [1.88, 6.4, 18.89], [0.2, 8.27, 18.74], [-2.24, 7.94, 18.74], [-0.58, 5.99, 18.72], [-4.2, 10.94, 28.73], [-2.54, 9.09, 28.82], [-4.99, 8.62, 28.8], [-6.66, 10.5, 28.8], [-3.63, 8.2, 26.85], [-5.29, 10.05, 26.82], [-4.46, 12.37, 26.79], [-2.83, 10.52, 26.79], [-3.08, 11.94, 24.78], [-1.44, 10.09, 24.79], [-3.9, 9.62, 24.8], [-5.55, 11.48, 24.8], [-2.51, 9.21, 22.81], [-4.16, 11.06, 22.79], [-6.63, 10.59, 22.8], [-4.98, 8.73, 22.79], [-5.27, 10.17, 20.78], [-3.6, 8.33, 20.77], [-2.78, 10.66, 20.76], [-4.44, 12.48, 20.75], [-1.43, 10.21, 18.83], [-3.09, 12.1, 18.62], [-5.6, 11.57, 18.79], [-3.94, 9.8, 18.8], [-0.91, 0.72, 28.73], [-5.83, 12.81, 28.82], [1.59, 7.69, 28.8], [-0.09, 9.57, 28.8], [-6.91, 11.92, 26.85], [1.28, 9.12, 26.82], [-1.17, 2.15, 26.79], [-9.4, 4.94, 26.79], [0.2, 1.72, 24.78], [-8.01, 4.51, 24.79], [2.67, 8.69, 24.8], [-2.26, 1.26, 24.8], [-5.8, 12.92, 22.8], [-0.88, 0.83, 22.77], [-0.05, 9.67, 22.77], [1.58, 7.81, 22.79], [1.27, 9.22, 20.68], [-6.92, 12.02, 20.79], [-9.37, 5.04, 20.73], [-1.14, 2.25, 20.73], [-8.01, 4.62, 18.82], [0.2, 1.8, 18.63], [-2.26, 1.32, 18.7], [2.62, 8.73, 18.75], [-4.2, 4.43, 28.73], [-2.54, 2.59, 28.82], [-1.7, 11.41, 28.8], [-6.66, 3.99, 28.8], [-0.34, 10.99, 26.85], [-5.29, 3.54, 26.82], [-4.46, 5.86, 26.79], [-2.83, 4.01, 26.79], [-3.08, 5.44, 24.78], [-1.44, 3.59, 24.79], [-3.9, 3.12, 24.8], [-5.55, 4.97, 24.8], [-2.51, 2.7, 22.79], [-4.16, 4.54, 22.77], [-6.61, 4.09, 22.75], [-1.69, 11.53, 22.76], [-5.27, 3.65, 20.63], [-3.6, 1.81, 20.73], [-2.78, 4.12, 20.74], [-4.42, 5.98, 20.76], [-1.41, 3.69, 18.81], [-3.02, 5.61, 18.75], [-5.43, 5.12, 18.67], [-3.85, 3.22, 18.68], [-7.49, 8.15, 28.73], [-5.83, 6.31, 28.82], [-8.27, 5.83, 28.8], [-0.09, 3.06, 28.8], [-6.91, 5.41, 26.85], [-8.57, 7.26, 26.82], [-7.74, 9.58, 26.79], [-6.11, 7.73, 26.79], [-6.37, 9.16, 24.78], [-4.72, 7.3, 24.79], [-7.19, 6.83, 24.8], [1.02, 4.04, 24.8], [-5.8, 6.4, 22.81], [-7.46, 8.25, 22.8], [-0.05, 3.15, 22.75], [-8.27, 5.94, 22.75], [-8.55, 7.33, 20.66], [-6.87, 5.5, 20.71], [-6.07, 7.8, 20.81], [-7.74, 9.67, 20.83], [-4.65, 7.48, 18.86], [-6.33, 9.24, 18.92], [1.12, 4.11, 18.71], [-7.09, 6.93, 18.71]], "largest_force_eV_per_A": 0.016}, "run_times": ["structure search with the learned potential PET-MAD and D3 (190 atoms): 305 s on 16 vCPUs (AMD EPYC).", "r²SCAN+rVV10 relaxation of a slab in our DFT code, 3 runs (70 to 190 atoms): 55 to 629 s each on 16 vCPUs (AMD EPYC, Intel Xeon).", "r²SCAN+rVV10 single point of a slab in our DFT code (190 atoms): 438 s on 60 vCPUs (Intel Xeon).", "r²SCAN+rVV10 single point of a slab in our DFT code, 2 runs (70 to 120 atoms): 110 to 306 s each on 16 vCPUs (AMD EPYC)."]}